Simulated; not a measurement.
{"formula": "Bi4Cu3V2O14", "space_group": "P-1", "property": "magnetic ground state among collinear orders", "method": {"name": "r²SCAN", "program": "dft", "known_error": "On insulators without a U in our tests, it told rightly whether a magnet has a net moment or is an antiferromagnet in 124 of 135, missed measured ordered moments by 0.4 μB on average, and gave an order to 9 of 22 that really have none. Its competing phases and elements may have used any of our builds. Put on one zero, their energies agreed within 0.13 meV per atom in nine of ten, but about one magnetic run in fifty ended in another state."}, "notes": ["The moments are spins alone, and a site's is that within a sphere whose radius is about 0.4 of its atom's shortest bond.", "A label such as Cu1 counts that element's sites, in the structure's order.", "The values with spin–orbit coupling rest on a further run, with no atom moved and the spins started along c. All the others leave it out."], "caution": "Some of these results are doubtful; see the notes after them.", "values": {"magnetic_order": "antiferromagnetic", "kind_of_order_is_decided_in_this_method": true, "net_moment_μB_per_formula_unit": 0.0, "site_moments_μB": {"Cu1": [0.63, -0.63], "Cu2": [0.64, -0.64], "O1": [0.05, -0.05], "O5": [0.16, -0.16], "O7": [0.04, -0.04]}, "with_spin_orbit": {"sizes_of_spin_moments_μB": {"Cu": 0.63, "O": {"from": 0.0, "to": 0.15}}}, "without_it_on_the_same_k_points": {"sizes_of_spin_moments_μB": {"Cu": 0.64, "O": {"from": 0.0, "to": 0.16}}}, "list_of_orders": [{"order": "the ground state's order (spins opposed in none of the Cu1–Cu2 pairs at 3.04 Å, all at 3.27 Å, none of the Cu2–Cu2 pairs at 4.73 Å and all at 7.54 Å)", "energy_meV_per_magnetic_atom": -9.7}, {"order": "spins opposed in none of the Cu1–Cu2 pairs at 3.04 Å, all at 3.27 Å, none of the Cu2–Cu2 pairs at 4.73 Å and none at 7.54 Å", "energy_meV_per_magnetic_atom": -9.6}, {"order": "spins opposed in none of the Cu1–Cu2 pairs at 3.04 Å, all at 3.27 Å, all of the Cu2–Cu2 pairs at 4.73 Å and all at 7.54 Å", "energy_meV_per_magnetic_atom": -9.6}, {"order": "spins opposed in all of the Cu1–Cu2 pairs at 3.04 Å, all at 3.27 Å, none of the Cu2–Cu2 pairs at 4.73 Å and all at 7.54 Å", "energy_meV_per_magnetic_atom": -4.4}, {"order": "parallel spins", "energy_meV_per_magnetic_atom": 0}]}, "structure": {"cell": {"a": 5.308, "b": 8.069, "c": 7.974, "alpha": 105.24, "beta": 109.6, "gamma": 90.27}, "sites": [["Bi", "2i", 0.0936, 0.6988, 0.2054], ["Bi", "2i", 0.4122, 0.6389, 0.8457], ["Cu", "1a", 0, 0, 0], ["Cu", "2i", 0.4171, 0.0202, 0.7775], ["V", "2i", 0.1726, 0.2486, 0.4278], ["O", "2i", 0.1382, 0.8456, 0.6095], ["O", "2i", 0.1207, 0.4057, 0.3153], ["O", "2i", 0.2173, 0.1419, 0.9251], ["O", "2i", 0.2463, 0.4955, -0.0011], ["O", "2i", 0.2664, 0.8339, 0.0463], ["O", "2i", 0.3279, 0.3334, 0.6654], ["O", "2i", 0.3511, 0.0964, 0.3431]], "relaxed_in": "r²SCAN", "starting_structure": "a calculated one from the Alexandria database"}, "ground_state": {"method": "r²SCAN", "program": "dft", "energy_above_hull_meV_per_atom": 0}, "notes_on_the_results": {"notes": ["By their coarse meshes of k-points, the list's energies can be several meV off.", "The crystal's relaxation moved far from the starting structure.", "Spins are parallel out to 3.04 Å, and opposed in all of the Cu1–Cu2 pairs at 3.30 Å and in all of the Cu2–Cu2 pairs at 3.46 Å. The spins form (1 0 −1) layers 1.4 to 1.8 Å apart, three up and three down.", "This is the lowest state found from 18 collinear starts. The list's distances and energies, per Cu, are from rougher runs with fewer k-points, on the structure relaxed from parallel spins. With the two compared states relaxed and with the full k-points, this state lies 10.9 meV per Cu below parallel spins. The list leaves out further states, from −9.5 up.", "Without a U, the gap in r²SCAN of a compound with moments on an open d shell can be several times too narrow."]}}